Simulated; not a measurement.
{"formula": "Cs2SnBr6", "space_group": "Fm-3m", "property": "orbital make-up of the electronic states", "method": {"name": "r²SCAN+rVV10, with Löwdin's projections of the states", "program": "our DFT code", "known_error": "In our tests on 61 crystals, our DFT code and VASP agreed within 0.05 eV on a centre and 1 point on a share nine times in ten, but another choice of orbitals often changes a share by 10 to 60% of itself, and typically moves a centre by 0.1 eV, or by 0.3 for an early metal's d and 0.7 for a metal's p."}, "notes": ["Our DFT code projects the states on free atoms' orbitals, made orthogonal by Löwdin's method, and our own script averages over energy, so counts and shares are approximate.", "A shell's centre is the mean energy of the middle 80% of its filled states, over all its element's atoms, and its marks are the means around their 10% and 90% points. Its count includes its share of the bonds, so a formally empty shell has one too.", "Energies are from the valence-band top, and states are counted down to −17 eV. A shell may have gaps between its marks, so its centre is a mean and needn't be a level. Weight in a distant band can pull a mark far out, and the centre too.", "The shares of the highest filled and the lowest empty state are means over any states that are degenerate with them. Those within 0.3 eV can differ, since a flatter band nearby can outweigh that state.", "The rest of the states lies in shells that aren't named, such as most elements' outer s, or in no orbital, as between the atoms. Most metals' empty p shells aren't projected on, so their neighbours' counts and shares take in part of that weight.", "The empty d shell of Cs isn't projected on, so the other atoms' shares take in part of that weight.", "These states are calculated without spin–orbit coupling, which would split Br 4p, Cs 5p and Sn 5p.", "The remaining notes are on the crystal's structure and ground state.", "The gap of a halide in r²SCAN+rVV10 is typically 25 to 35% too narrow, by our tests."], "structure": {"cell": {"a": 10.778}, "sites": [["Cs", "8c", 0.25, 0.25, 0.25], ["Sn", "4a", 0, 0, 0], ["Br", "24e", 0.2434, 0, 0]], "relaxed_in": "r²SCAN+rVV10", "starting_structure": "a calculated one from the Materials Project"}, "values": {"filled_shells": {"Cs 5p": {"electrons_per_atom": 6.0, "centre_eV": -6.41, "lower_mark_eV": -6.5, "upper_mark_eV": -6.3}, "Sn 5s": {"electrons_per_atom": 1.2, "centre_eV": -7.25, "lower_mark_eV": -14.3, "upper_mark_eV": -6.3}, "Sn 5p": {"electrons_per_atom": 1.9, "centre_eV": null, "lower_mark_eV": null, "upper_mark_eV": -2.9}, "Br 4p": {"electrons_per_atom": 5.4, "centre_eV": -1.23, "lower_mark_eV": -3.3, "upper_mark_eV": -0.3}}, "shares_within_0.3_eV_of_the_valence_band_top_percent": {"Br 4p": 99, "the rest": 1}, "shares_within_0.3_eV_of_the_conduction_band_bottom_percent": {"Br 4p": 53, "Sn 5s": 38, "the rest": 9}, "shares_of_the_highest_filled_state_percent": {"Br 4p": 100}, "shares_of_the_lowest_empty_state_percent": {"Br 4p": 52, "Sn 5s": 38, "the rest": 10}}, "ground_state": {"method": "r²SCAN+rVV10", "program": "our DFT code", "energy_above_hull_meV_per_atom": 0, "magnetic_order": "none"}, "notes_on_the_results": {"notes": ["Part of Sn 5p lies far down, among the s bands, which pull its lower mark down to −13.7 eV, and can pull its centre too, which comes out at −5.72 eV, so neither is given as a value.", "The highest energy at which Cs 5p holds most of the states is −6.29 eV, with no empty range between that and the next filled states."]}, "run_times": {"this_property": ["Our DFT code, r²SCAN+rVV10 single point with density of states (9 atoms, 4×4×4 k-mesh, 9×9×9 k-mesh for the density of states): 8 s on 16 vCPUs (AMD EPYC)."]}}